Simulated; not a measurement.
{"material": "amorphous As₄₉Te₃₀Se₂₁", "family": "selector and phase-change alloys", "design": {"base": "As", "second": "Te", "second_percent": 30, "third": "Se", "third_percent": 21, "fourth": null, "fourth_percent": 0}, "nominal_atomic_percent": {"As": 49.0, "Se": 21.0, "Te": 30.0}, "method": "A learned potential (a NEP) cooled 6 melts of about 100 atoms (starting temperature 1200 K) at 0.7 K/ps, under 0.3 GPa, and another, PET-MAD, annealed them. r²SCAN+rVV10 then relaxed each glass's atoms and volume at 0 K. The melts were cooled under a load, which was chosen to bring six trial glasses near their measured densities. So fast a quench leaves more disorder than a real glass has, and the composition may really crystallise or unmix. VASP then calculated the cells in r²SCAN+rVV10 at one k-point, without spin. A cell counts as relaxed if no force is over 0.15 eV/Å. A learned potential proposes how the ions follow a strain or a field, and directions in which it slides are pinned. That can leave one cell's modulus a fifth too high. The moduli are Voigt's averages, an upper bound. Neighbours are counted within 0.4 Å of the sum of their covalent radii but not across four-membered rings, and their means are over the atoms. The mean bond length averages each kind of bond's median. The formation energy is from the elements' crystals and molecules, whose runs had their own cutoff and k-meshes, with no correction. The electrons' responses are plain r²SCAN's. The spectrum is of independent electrons on a finer mesh, with the empty bands raised by HSE06's shift. Tauc's line is fitted where α is 100,000 to 400,000 per cm. The index is at 1550 nm, from that spectrum alone. The index leaves out the defects' absorption, below the Tauc gap or under 0.25 eV in r²SCAN. A nearly gapless cell's index can be a fifth from the others'.", "check_against_measurements": {"summary": "Against measurements on chalcogenide films and glasses, this method's mean error, and its root-mean-square error in a change, were: density 3% low and 4% (32 cases, and 1 with no value); Young's modulus 14% low and 20% (32 cases); index 7% high and 11% (18 cases); dielectric constant κ 4% high and 24% (8 cases, and 2 with no value); Tauc gap 22% low and 29% (27 cases). Over amorphous materials of all sorts, they were 1% high and 2% for 50 bond lengths, and 1% high and 13% for 53 coordination numbers. Between like materials the Tauc gap did no better than predicting no change. There were too few cases to judge dielectric constant κ. No formation energy or thermal conductivity was compared.", "properties": {"density": {"bar": "met", "least_change_taken_as_resolved": "10%"}, "Young's modulus": {"bar": "missed, with an error in a change of 20%, against a bar of 13% and 44% for predicting no change", "least_change_taken_as_resolved": "22%"}, "refractive index": {"bar": "missed, with an error in a change of 11%, against a bar of 3.5% and 22% for predicting no change", "least_change_taken_as_resolved": "13%"}, "mean bond length": {"bar": "missed, with an error in a change of 2.7% among films, against a bar of 2% and 22% for predicting no change", "least_change_taken_as_resolved": "4%"}, "mean coordination number": {"bar": "missed, with an error in a change of 13% (15% among films), against a bar of 10% and 69% for predicting no change", "least_change_taken_as_resolved": "17%"}}, "failed": {"Tauc gap, between like materials": "an error in a change of 29%, against a bar of 9% and 24% for predicting no change"}}, "remarks": ["Tauc's line is fitted to the cells' mean r²SCAN spectrum of independent electrons, raised by that much, where α is 100,000 to 400,000 cm⁻¹."], "density_g_per_cm3": {"mean": 4.96, "standard_error": 0.039, "cells": 6}, "youngs_modulus_gpa": {"mean": 18.292, "standard_error": 1.399, "cells": 6}, "refractive_index": {"mean": 3.607, "standard_error": 0.122, "cells": 4}, "static_dielectric_constant": {"mean": 15.87, "standard_error": 1.81, "cells": 3}, "tauc_gap_ev": {"mean": 0.965, "standard_error": 0.087, "cells": 4}, "mean_coordination": {"mean": 2.517, "standard_error": 0.009, "cells": 6}, "mean_bond_length_angstrom": {"mean": 2.55, "standard_error": 0.003, "cells": 6}, "formation_energy_ev_per_atom": {"mean": 0.068, "standard_error": 0.003, "cells": 6}, "reuss_lower_bound_on_youngs_modulus_gpa": 16.307, "neighbours": {"As": {"As": {"number": 1.354, "median_distance_angstrom": 2.5}, "Se": {"number": 0.796, "median_distance_angstrom": 2.424}, "Te": {"number": 0.867, "median_distance_angstrom": 2.649}}, "Se": {"As": {"number": 1.857, "median_distance_angstrom": 2.424}, "Te": {"number": 0.103, "median_distance_angstrom": 2.581}}, "Te": {"As": {"number": 1.417, "median_distance_angstrom": 2.649}, "Se": {"number": 0.072, "median_distance_angstrom": 2.581}, "Te": {"number": 0.6, "median_distance_angstrom": 2.809}}}, "spectrum": {"note": "Near and below the gap it includes the defect states that so fast a quench leaves.", "photon_energy_ev": [0.5, 1.0, 1.5, 2.0, 2.5, 3.0, 3.5, 4.0], "epsilon_2": [0.738, 0.934, 4.357, 8.84, 11.929, 13.016, 12.82, 12.316]}, "notes_on_the_results": {"remarks": ["Cell 4 gave no response to a field. Its Born charges missed their sum rule by over 0.1 e an atom, as a stalled run's can, and it is left out.", "HSE06's highest filled and lowest empty levels at Γ, which may be a defect's, lie 1.31, 1.00, 1.25, 0.42 eV apart in the cells. It puts the six levels on each side of the gap 0.39 eV further apart, on average, than r²SCAN does.", "The cells' own indices are 3.307, 3.753, 3.496, 3.847, and those cells' mean density is 4.935 g/cm³."]}, "run_times": ["melt and quench on a learned NEP in LAMMPS, and an anneal on PET-MAD-S 1.6, 6 runs (99 to 101 atoms): 1,044 to 1,254 s each on 4 vCPUs (AMD EPYC).", "r²SCAN+rVV10 relaxation in VASP, 6 runs (99 to 101 atoms): 535 to 1,457 s each on 16 vCPUs (AMD EPYC, Intel Xeon).", "r²SCAN response to a field in VASP, 4 runs (99 to 101 atoms): 1,092 to 4,488 s each on 16 vCPUs (Intel Xeon).", "r²SCAN+rVV10 force constants in VASP, 3 runs (99 to 101 atoms): 426 to 686 s each on 16 vCPUs (AMD EPYC, Intel Xeon).", "r²SCAN+rVV10 elastic constants in VASP, 6 runs (99 to 101 atoms): 634 to 1,040 s each on 16 vCPUs (AMD EPYC, Intel Xeon).", "HSE06 levels in VASP, 4 runs (99 to 101 atoms): 149 to 290 s each on 16 vCPUs (AMD EPYC, Intel Xeon).", "r²SCAN optical spectrum in VASP, 4 runs (99 to 101 atoms): 434 to 657 s each on 16 vCPUs (AMD EPYC, Intel Xeon)."]}